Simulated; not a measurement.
{"formula": "MgPdIn2", "space_group": "Cmcm", "property": "electric field gradients and quadrupole couplings", "method": {"name": "r²SCAN", "program": "our DFT code", "known_error": "In our tests on 74 crystals, 83 quadrupole couplings of various elements lay typically 10% from the measured ones, and within 25% four times in five, though small ones can be far off."}, "notes": ["The gradients are for atoms at rest. Vzz is the tensor's principal value of largest size. A coupling is the size of eQVzz/h, for the isotope's tabulated quadrupole moment Q (Stone, IAEA, INDC(NDS)-0833, 2021).", "Spin–orbit coupling is left out, which can move the gradients at and beside In. In our tests it moved some heavy elements' by next to nothing, and Bi's in Bi₂Se₃ by over half.", "The gradient at Pd is what is left of large parts that cancel. In our repeats of gradients over 0.3 × 10²¹ V/m² that passed our other checks, our DFT code's and VASP's sizes differed by over a quarter at 3 of 36 sites of Pd and 12 of 55 of Pt."], "caution": "Some of these results are doubtful; see the notes after them.", "values": {"sites": {"Mg": {"Vzz_1e21_V_per_m2": -1.44, "asymmetry": 0.89, "isotope": "25Mg", "quadrupole_coupling_size_MHz": 6.95, "highest_NQR_line_MHz": 1.87}, "Pd": {"Vzz_1e21_V_per_m2": -3.69, "asymmetry": 0.91, "isotope": "105Pd", "quadrupole_coupling_size_MHz": 58.8, "highest_NQR_line_MHz": 15.8}, "In": {"Vzz_1e21_V_per_m2": -7.88, "asymmetry": 0.25, "Vzz_axis": "at 43° to its shortest bond (to Pd)", "isotope": "115In", "quadrupole_coupling_size_MHz": 147, "highest_NQR_line_MHz": 24.4}}}, "structure": {"cell": {"a": 3.609, "b": 10.253, "c": 8.777}, "sites": [["Mg", "4c", 0, 0.0561, 0.25], ["Pd", "4c", 0, 0.7661, 0.25], ["In", "8f", 0, 0.3632, 0.0426]], "relaxed_in": "r²SCAN", "starting_structure": "a guess, made by putting other elements into another crystal's structure, and relaxing or resizing it with learned potentials"}, "ground_state": {"method": "r²SCAN", "program": "our DFT code", "energy_above_hull_meV_per_atom": 0, "magnetic_order": "none"}, "notes_on_the_results": {"notes": ["By Löwdin's projections, In's p orbital along the axis of Vzz holds 0.94 electrons, and the two across it 0.75 each on average. These counts move charge from anions to cations, so they compare only between sites with like neighbours, and to about 0.03 electron. In our tests an imbalance of under 0.2 electron followed the gradient poorly.", "At Mg and Pd, a coarser mesh of k-points may change the gradient by up to a quarter, or by 0.04 × 10²¹ V/m² where it is small.", "Where the asymmetry is near 1, Vzz's sign and axis say little."]}, "run_times": {"this_property": ["Our DFT code, r²SCAN single point with electric field gradients, 2 runs (8 atoms): 14 s (1,176 k-points) and 19 s (2,520 k-points) on 16 vCPUs (AMD EPYC).", "Our DFT code, r²SCAN single point (8 atoms, 600 k-points): 32 s on 4 vCPUs (AMD EPYC).", "Together these used 11 vCPU-minutes."]}}